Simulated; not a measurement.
{"formula": "Pt3Si", "space_group": "Pnma", "property": "plasma frequency and Fermi velocity", "method": {"name": "r²SCAN", "program": "The DFT code and BoltzTraP2 26.3.1", "known_error": "In our tests on 28 metals, its plasma frequencies missed the measured ones by 13% in the median and were mostly too high, most of all in the magnets Fe and FeSn, at 1.7 and 2.6 times the measured."}, "notes": ["BoltzTraP2 interpolated the bands from 2592 irreducible k-points. The sums over the Fermi surface are at 300 K, without spin–orbit coupling. The plasma frequency is Drude's, unscreened. All electrons are taken to have one mean free path λ, which isn't calculated. Correlations that make electrons heavier are left out."], "caution": "Some of these results are doubtful; see the notes after them.", "values": {"plasma_frequency_eV": 2.83, "rms_fermi_velocity_1e5_m_per_s": 4.45, "resistivity_times_mean_free_path_1e-16_ohm_m2": 29.3, "lowest_plasma_frequency_eV": 2.5, "highest_plasma_frequency_eV": 3.12, "resistivity_times_mean_free_path_along_best_axis_1e-16_ohm_m2": 24.5, "resistivity_times_mean_free_path_along_worst_axis_1e-16_ohm_m2": 35.3}, "structure": {"cell": {"a": 5.655, "b": 7.574, "c": 5.541}, "sites": [["Pt", "4c", 0.0042, 0.25, 0.0795], ["Pt", "8d", 0.1806, 0.0482, 0.6866], ["Si", "4c", 0.4126, 0.25, -0.0022]], "relaxed_in": "r²SCAN", "starting_structure": "a calculated one from the Materials Project"}, "ground_state": {"method": "r²SCAN", "program": "dft", "energy_above_hull_meV_per_atom": 72, "magnetic_order": "none"}, "notes_on_the_results": {"notes": ["The plasma frequency is 3.12 eV along b, 2.83 along c and 2.50 along a, with a root mean square of 2.83.", "The resistivity times λ is 24.5 × 10⁻¹⁶ Ω m² along b, 30.2 along c and 35.3 along a, with a harmonic mean of 29.3.", "A check of the slopes at some points suggests that the interpolation makes the plasma frequency about 3% too low."]}, "run_times": {"this_property": ["r²SCAN single point with band energies, 13 runs (16 atoms, 200 k-points): from 14 s (bands at 70 k-points) to 66 s (bands at 648 k-points) on 16 vCPUs (AMD EPYC), summing to 9.2 min.", "BoltzTraP2, band interpolation and Boltzmann transport, 5 runs (16 atoms, 8 bands): from 3 s (70 irreducible k-points) to 36 s (2,592 irreducible k-points) on 4 vCPUs (Intel Xeon), summing to 52 s.", "Together these used 2.5 vCPU-hours."]}}